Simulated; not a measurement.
{"formula": "PrCo9Si4", "space_group": "I4/mcm", "property": "Bader charges", "method": {"name": "r²SCAN, with Bader's analysis of the density", "program": "our DFT code", "known_error": "In our tests on ten compounds of lanthanides with 4f in the core, our DFT code's charge on the lanthanide was 0.03 to 0.08 e higher than VASP's, and no other element's differed by more."}, "notes": ["Sites are numbered by element in the order of the structure's list, and are given only where an element's atoms differ by 0.05 e or more.", "A Bader charge is not an oxidation state: in a salt it's usually smaller, and in an alloy it also counts how the atoms share the space.", "Our own script averages the atoms' charges, and gives any maximum of the density on a bond between two like atoms of a non-metal or metalloid to those atoms.", "Electrons between the atoms, as in an electride, count as an atom's unless the density has a maximum there.", "The remaining notes are on the crystal's structure and ground state.", "Pr is calculated as trivalent, with its 4f electrons held in the core, so their moment and levels are left out. Its PAW file is pslibrary's, regenerated with an added f projector that was set by agreement with VASP.", "r²SCAN can give a metal moments that are too large, or that the real one lacks, and can choose the wrong order."], "structure": {"cell": {"a": 7.706, "c": 11.586}, "sites": [["Pr", "4a", 0, 0, 0.25], ["Co", "4d", 0, 0.5, 0], ["Co", "16k", 0.0679, 0.1969, 0], ["Co", "16l", 0.1277, 0.6277, 0.3201], ["Si", "16l", 0.1675, 0.6675, 0.124]], "relaxed_in": "r²SCAN", "starting_structure": "a calculated one from the Materials Project"}, "values": {"mean_charges_e": {"Pr": 1.65, "Co": -0.23, "Si": 0.11}, "charges_of_unlike_sites_e": {"Co1": -0.38, "Co2": -0.12, "Co3": -0.31}, "mean_basin_volumes_Å3": {"Pr": 17.9, "Co": 11.6, "Si": 12.4}}, "ground_state": {"method": "r²SCAN", "program": "our DFT code", "energy_above_hull_meV_per_atom": 0, "magnetic_order_without_4f_moments": "ferromagnetic"}, "run_times": {"this_property": ["Our DFT code, r²SCAN single point with Bader charges (28 atoms, 400 k-points, spin-polarised): 1.8 min on 16 vCPUs (AMD EPYC)."]}}